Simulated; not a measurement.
{"molecule": "RhCp(C2H4)2", "what": "How (cyclopentadienyl)bis(ethylene)rhodium ionises, takes up an electron and breaks into ions, in the gas", "formula": "C9H13Rh", "ligands": {"Cp": "cyclopentadienyl", "C2H4": "ethylene"}, "about": "Each species is calculated as one molecule in vacuum, in its lowest form found. Molecules are chosen to fill series, and some have never been made.", "series": ["The ions of MCp(C2H4)2, in the gas", "The ions of Rh(C2H4)2X, in the gas", "The ions of RhCp(C2H4)ₙ, in the gas", "Ions by the loss of Cp from MCp(C2H4)2, in the gas", "Ions by the loss of X from Rh(C2H4)2X, in the gas", "Ions by the loss of Cp from RhCp(C2H4)ₙ, in the gas", "Ions by the loss of C2H4 from MCp(C2H4)2, in the gas", "Ions by the loss of C2H4 from Rh(C2H4)2X, in the gas"], "method": {"program": "PySCF 2.15.1, with density fitting. Our own code converges most of its orbitals, by direct minimisation, moves the atoms, and does some of its sums in a faster order.", "structures": "Relaxed in ωB97X-D3(BJ) and def2-TZVP (def2-SVP on C and H past 12 atoms), with core potentials beyond Kr, and with diffuse s and p functions for an anion. Differences of its forces gave the harmonic vibrations. Hirshfeld's charges and spins rest on spherical, spin-restricted Hartree–Fock atoms in their ground configurations, with fractional fillings.", "search": "A neutral's shapes, conformers and spins were searched with the learned potential OrbMol-v2, and then with DFT. Each ion was relaxed in its likely spins, first in def2-SVP, from the neutral's structure, from forms that the potential proposed and, with up to 8 atoms, from stretched and bent ones. It's the lowest form that any start reached, even if its bonds changed. Other isomers weren't searched for, and may lie lower.", "energies": "Differences of single points on those structures, with all electrons and scalar relativity (X2C), in x2c-TZVPPall with diffuse s, p and d functions (on H, x2c-TZVPall with a diffuse s). Each electronic state is the lowest found in ωB97X-D3(BJ), and the other methods start from it. Open shells are unrestricted, and so is a singlet where that was found to lower it. The main method is ωB97M-V, whose VV10 term is added after convergence, and B2GP-PLYP is a double hybrid. Each species has the spin that is lowest in ωB97M-V, unless all three other functionals put another lower. PBE0, and r²SCAN more so, tend to spread a hole or an extra electron too widely, which makes such ions too stable. An anion counts only if it holds its electron, in ωB97M-V and at its own structure, since the energy of one that doesn't depends on the basis.", "shared_terms": "Every method's value includes the same spin–orbit shift, from two-component X2C with Boettger's screening, in a split-valence basis, with 30% exact and 70% non-collinear Slater exchange, whose spin part is scaled where a transition metal's spin would otherwise change. In tests that scaling itself lowered a state by up to 0.14 eV (2% of an ionisation energy), and which states had it isn't recorded. The shift can also miss much of a degenerate level's lowering, which matters most in small radicals of heavy metals. Adiabatic values and thresholds are for 0 K, with the same unscaled zero-point energies. Vertical ones have none. An affinity is positive where the anion lies below the neutral.", "neutrals_whose_search_was_refined_in_PBE0-D3(BJ)_in_dft": ["RhCp(C2H4)2", "Rh(C2H4)2", "Cp", "RhCp(C2H4)", "C2H4"]}, "checks_against_measurements": ["On 24 measured vertical ionisation energies of transition metals' compounds (d⁰ and d¹⁰ halides and oxides, metallocenes and two carbonyls), ωB97M-V is off by a mean of 0.22 eV (2.3%), which passes the limit of 5% that was set beforehand, as do its trends. It had no case like this one, so this counts as unchecked.", "On 23 measured adiabatic ionisation energies of transition metals' compounds (small oxides, carbonyls, Cp compounds and three monofluorides), ωB97M-V is off by a mean of 0.22 eV (2.9%), which passes the limit of 5% that was set beforehand, as do its trends. It had no case like this one, so this counts as unchecked.", "On 36 measured adiabatic electron affinities of transition metals' compounds (mostly oxides and carbonyls, with only two halides), ωB97M-V is off by a mean of 0.20 eV (9.8%), which passes the limit of 12% that was set beforehand, as do its trends. It had no case like this one, so this counts as unchecked.", "On 14 measured vertical detachment energies (two thirds of them of metal halides' closed-shell anions), ωB97M-V is off by a mean of 0.13 eV (2.7%), but that is too few to judge. It gave no value for 1 more. Its mean signed error is -2.0%, and its largest is 0.22 eV. Its differences between related molecules are 17% off, and 5 of the 5 that are clearly not zero have the right sign. The other methods' mean errors are PBE0-D3(BJ) 11.1% on 14, r²SCAN-D4 15.0% on 14, B2GP-PLYP-D3(BJ) 5.4% on 14, CCSD(T) 1.2% on 14.", "On 16 measured thresholds of dissociative ionisation (of halomethanes, three hydrides and three carbonyls), ωB97M-V is off by a mean of 0.25 eV (2.1%), which passes the limit of 3% that was set beforehand, as do its trends. It had no case like this one, so this counts as unchecked.", "Vertical affinities and the other thresholds have no check of their own."], "check_of_the_search": "120 of these molecules, of up to 25 atoms, were drawn at random and calculated again from other starts, with twice the search. Of 63 main-group ones, 59 kept their ionisation energies and adiabatic affinity within 0.05 eV (about 0.5% of an ionisation energy), and in 1 a value changed by over 0.2 eV or only one search found the ion. Of 57 with a transition metal, 54 kept their ionisation energies and adiabatic affinity within 0.05 eV (about 0.5% of an ionisation energy), and in none a value changed by over 0.2 eV or only one search found the ion.", "check_in_a_second_code": "Psi4 1.11 repeated ωB97M-V's single points for 56 small molecules drawn at random, from its own first guess and with no search for the electronic state. Of 99 adiabatic ionisation energies and affinities, 88 agree within 0.02 eV (about 0.2% of an ionisation energy, or 1% of an affinity), and 9 differ by over 0.1 eV. In 8 of those Psi4's total energies are the higher, as they would be if it stopped in a higher state. The median difference is 0.3 meV. ", "doubts": ["Some of these results are doubtful; see the notes after them."], "ionisation": {"vertical_ionisation_energy": {"eV": {"ωB97M-V": 7.38, "PBE0-D3(BJ)": 7.3, "r²SCAN-D4": 7.28, "B2GP-PLYP-D3(BJ)": 7.39}, "agreement": "They agree on its sign, and span 0.11 eV (1% of ωB97M-V's).", "of_which_eV": {"spin–orbit": -0.01}}, "adiabatic_ionisation_energy": {"eV": {"ωB97M-V": 6.77, "PBE0-D3(BJ)": 6.83, "r²SCAN-D4": 6.84, "B2GP-PLYP-D3(BJ)": 7.02}, "agreement": "They agree on its sign, and span 0.25 eV (4% of ωB97M-V's).", "of_which_eV": {"zero-point": -0.01, "spin–orbit": -0.01}}, "the_ion's_relaxation_from_the_neutral's_structure_in_ωB97M-V_eV": -0.6, "the_orbital_that_is_emptied_in_ωB97M-V": {"percent_on": {"C 2p": 73, "Rh 4d": 23}, "rms_radius_Å": 2.1, "without_that_electron_it_is_a": "doublet"}}, "attachment": {"adiabatic_electron_affinity": {"eV": {"ωB97M-V": -0.1, "PBE0-D3(BJ)": -0.12, "r²SCAN-D4": 0.0, "B2GP-PLYP-D3(BJ)": -0.21}, "agreement": "They leave its sign open, as one is within 0.05 eV of zero, and span 0.21 eV (210% of ωB97M-V's).", "of_which_eV": {"zero-point": 0.19, "spin–orbit": 0.0}}, "anion's_vertical_detachment_energy": {"eV": {"ωB97M-V": 0.56, "PBE0-D3(BJ)": 0.53, "r²SCAN-D4": 0.52, "B2GP-PLYP-D3(BJ)": 0.46}, "agreement": "They agree on its sign, and span 0.10 eV (18% of ωB97M-V's).", "of_which_eV": {"spin–orbit": 0.0}}, "the_extra_electron's_orbital_in_the_relaxed_anion_in_ωB97M-V": {"percent_on": {"Rh 4d": 48, "C 2p": 46}, "rms_radius_Å": 2.1, "without_that_electron_it_is_a": "singlet"}, "notes": ["At the neutral's structure, RhCp(C2H4)2⁻ isn't bound in these calculations, so no vertical affinity is given.", "In ωB97M-V the anion lies above the neutral and a free electron, so it's at best metastable."]}, "breaking": {"a_threshold_is": "The least energy that an electron has to bring, for two parts at rest in their lowest forms. An ion can appear later than that, since no barrier or rate of breaking is calculated, and attachment happens only at the molecule's resonances, which aren't calculated either. A negative threshold means that the step gives out energy. To break a bond into neutrals or an ion pair, an electron usually has to excite the molecule first, which can take several eV more than the energy given. Only the breaks that are listed were calculated, and another, such as one within a ligand or the loss of H2 or HX, may need less.", "breaks": [{"parts": [{"species": "Rh(C2H4)2", "name": "bis(ethylene)rhodium", "spins": {"Rh(C2H4)2": "doublet", "Rh(C2H4)2⁺": "singlet", "Rh(C2H4)2⁻": "singlet"}, "in_ωB97M-V_eV": {"adiabatic ionisation energy": 6.96, "adiabatic electron affinity": 0.9}}, {"species": "Cp", "name": "cyclopentadienyl radical", "spins": {"Cp": "doublet", "Cp⁺": "triplet", "Cp⁻": "singlet"}, "in_ωB97M-V_eV": {"adiabatic ionisation energy": 8.32, "adiabatic electron affinity": 1.78}}], "thresholds": [{"bond dissociation energy at 0 K": "RhCp(C2H4)2 → Rh(C2H4)2 + Cp", "eV": {"ωB97M-V": 3.33, "PBE0-D3(BJ)": 3.35, "r²SCAN-D4": 3.45, "B2GP-PLYP-D3(BJ)": 3.82}, "agreement": "They agree on its sign, and span 0.49 eV (15% of ωB97M-V's).", "of_which_eV": {"zero-point": -0.27, "spin–orbit": 0.0}}, {"dissociative ionisation": "e⁻ + RhCp(C2H4)2 → Rh(C2H4)2⁺ + Cp + 2 e⁻", "eV": {"ωB97M-V": 10.29, "PBE0-D3(BJ)": 10.23, "r²SCAN-D4": 10.24, "B2GP-PLYP-D3(BJ)": 10.67}, "agreement": "They agree on its sign, and span 0.44 eV (4% of ωB97M-V's).", "of_which_eV": {"zero-point": -0.2, "spin–orbit": 0.0}, "dissociation_energy_of_RhCp(C2H4)2⁺_into_these_in_ωB97M-V_eV": 3.52}, {"dissociative ionisation": "e⁻ + RhCp(C2H4)2 → Rh(C2H4)2 + Cp⁺ + 2 e⁻", "eV": {"ωB97M-V": 11.65, "PBE0-D3(BJ)": 11.6, "r²SCAN-D4": 11.64, "B2GP-PLYP-D3(BJ)": 12.01}, "agreement": "They agree on its sign, and span 0.41 eV (4% of ωB97M-V's).", "of_which_eV": {"zero-point": -0.19, "spin–orbit": 0.0}, "dissociation_energy_of_RhCp(C2H4)2⁺_into_these_in_ωB97M-V_eV": 4.88}, {"dissociative attachment": "e⁻ + RhCp(C2H4)2 → Rh(C2H4)2⁻ + Cp", "eV": {"ωB97M-V": 2.43, "PBE0-D3(BJ)": 2.36, "r²SCAN-D4": 2.29, "B2GP-PLYP-D3(BJ)": 2.52}, "agreement": "They agree on its sign, and span 0.23 eV (9% of ωB97M-V's).", "of_which_eV": {"zero-point": -0.34, "spin–orbit": 0.0}, "dissociation_energy_of_RhCp(C2H4)2⁻_into_these_in_ωB97M-V_eV": 2.32}, {"dissociative attachment": "e⁻ + RhCp(C2H4)2 → Rh(C2H4)2 + Cp⁻", "eV": {"ωB97M-V": 1.55, "PBE0-D3(BJ)": 1.62, "r²SCAN-D4": 1.76, "B2GP-PLYP-D3(BJ)": 1.98}, "agreement": "They agree on its sign, and span 0.43 eV (28% of ωB97M-V's).", "of_which_eV": {"zero-point": -0.27, "spin–orbit": 0.0}, "dissociation_energy_of_RhCp(C2H4)2⁻_into_these_in_ωB97M-V_eV": 1.44}, {"ion pair": "e⁻ + RhCp(C2H4)2 → Rh(C2H4)2⁺ + Cp⁻ + e⁻", "eV": {"ωB97M-V": 8.51, "PBE0-D3(BJ)": 8.5, "r²SCAN-D4": 8.55, "B2GP-PLYP-D3(BJ)": 8.84}, "agreement": "They agree on its sign, and span 0.34 eV (4% of ωB97M-V's).", "of_which_eV": {"zero-point": -0.19, "spin–orbit": 0.0}}]}, {"parts": [{"species": "RhCp(C2H4)", "name": "(cyclopentadienyl)(ethylene)rhodium", "spins": {"RhCp(C2H4)": "singlet", "RhCp(C2H4)⁺": "doublet", "RhCp(C2H4)⁻": "doublet"}, "in_ωB97M-V_eV": {"adiabatic ionisation energy": 6.59, "adiabatic electron affinity": 1.05}}, {"species": "C2H4", "name": "ethylene", "spins": {"C2H4": "singlet", "C2H4⁺": "doublet"}, "in_ωB97M-V_eV": {"adiabatic ionisation energy": 10.23}, "notes": ["No form of C2H4⁻ was found that holds its electron and lies less than 1 eV above C2H4, in ωB97X-D3(BJ) and without zero-point energy."]}], "thresholds": [{"bond dissociation energy at 0 K": "RhCp(C2H4)2 → RhCp(C2H4) + C2H4", "eV": {"ωB97M-V": 1.58, "PBE0-D3(BJ)": 1.73, "r²SCAN-D4": 1.83, "B2GP-PLYP-D3(BJ)": 1.88}, "agreement": "They agree on its sign, and span 0.30 eV (19% of ωB97M-V's).", "of_which_eV": {"zero-point": -0.14, "spin–orbit": -0.01}}, {"dissociative ionisation": "e⁻ + RhCp(C2H4)2 → RhCp(C2H4)⁺ + C2H4 + 2 e⁻", "eV": {"ωB97M-V": 8.17, "PBE0-D3(BJ)": 8.3, "r²SCAN-D4": 8.4, "B2GP-PLYP-D3(BJ)": 8.57}, "agreement": "They agree on its sign, and span 0.40 eV (5% of ωB97M-V's).", "of_which_eV": {"zero-point": -0.13, "spin–orbit": -0.01}, "dissociation_energy_of_RhCp(C2H4)2⁺_into_these_in_ωB97M-V_eV": 1.4}, {"dissociative ionisation": "e⁻ + RhCp(C2H4)2 → RhCp(C2H4) + C2H4⁺ + 2 e⁻", "eV": {"ωB97M-V": 11.81, "PBE0-D3(BJ)": 11.94, "r²SCAN-D4": 12.0, "B2GP-PLYP-D3(BJ)": 12.15}, "agreement": "They agree on its sign, and span 0.34 eV (3% of ωB97M-V's).", "of_which_eV": {"zero-point": -0.21, "spin–orbit": -0.01}, "dissociation_energy_of_RhCp(C2H4)2⁺_into_these_in_ωB97M-V_eV": 5.04}, {"dissociative attachment": "e⁻ + RhCp(C2H4)2 → RhCp(C2H4)⁻ + C2H4", "eV": {"ωB97M-V": 0.53, "PBE0-D3(BJ)": 0.73, "r²SCAN-D4": 0.77, "B2GP-PLYP-D3(BJ)": 0.92}, "agreement": "They agree on its sign, and span 0.39 eV (74% of ωB97M-V's).", "of_which_eV": {"zero-point": -0.25, "spin–orbit": -0.01}, "dissociation_energy_of_RhCp(C2H4)2⁻_into_these_in_ωB97M-V_eV": 0.43}, {"ion pair": "e⁻ + RhCp(C2H4)2 → RhCp(C2H4)⁻ + C2H4⁺ + e⁻", "eV": {"ωB97M-V": 10.77, "PBE0-D3(BJ)": 10.94, "r²SCAN-D4": 10.94, "B2GP-PLYP-D3(BJ)": 11.2}, "agreement": "They agree on its sign, and span 0.43 eV (4% of ωB97M-V's).", "of_which_eV": {"zero-point": -0.31, "spin–orbit": -0.01}}]}], "notes": ["In ωB97M-V the lowest dissociative ionisation here is e⁻ + RhCp(C2H4)2 → RhCp(C2H4)⁺ + C2H4 + 2 e⁻, at 8.17 eV. It's the lowest in the other methods too.", "In ωB97M-V the lowest dissociative attachment here is e⁻ + RhCp(C2H4)2 → RhCp(C2H4)⁻ + C2H4, at 0.53 eV. It's the lowest in the other methods too."]}, "structures": [{"species": "RhCp(C2H4)2", "spin": "singlet", "in_ωB97X-D3(BJ)": {"parts": [{"part": "Rh", "count": 1, "Hirshfeld_charge_e": 0.37}, {"part": "Cp", "count": 1, "distances_Å": {"Rh–C": [2.208, 2.216, 2.247, 2.277, 2.278]}, "Hirshfeld_charge_e": -0.1}, {"part": "C2H4", "count": 2, "distances_Å": {"Rh–C": [2.104, 2.106]}, "Hirshfeld_charge_e": -0.13}], "angles_degrees": {"C2H4–Rh–C2H4": [96], "C2H4–Rh–Cp": [132]}, "zero_point_energy_eV": 5.315, "atoms_Å": "Rh 0.000 0.000 0.000; C 0.157 -2.210 0.013; C 1.192 -1.736 -0.869; C 2.073 -0.937 -0.112; C 1.584 -0.907 1.242; C 0.438 -1.754 1.334; H -0.666 -2.865 -0.275; H 1.265 -1.943 -1.936; H 2.951 -0.412 -0.486; H 2.057 -0.381 2.072; H -0.129 -1.983 2.235; C -1.268 0.390 -1.636; C -2.044 0.099 -0.490; H -1.205 1.416 -2.010; H -1.125 -0.377 -2.404; H -2.504 -0.888 -0.377; H -2.580 0.901 0.025; C 0.529 2.037 0.016; C -0.254 1.738 1.156; H 0.101 2.614 -0.808; H 1.616 2.135 0.114; H -1.290 2.082 1.211; H 0.227 1.612 2.131"}}, {"species": "RhCp(C2H4)2⁺", "spin": "doublet", "⟨S²⟩_in_ωB97M-V": 0.75, "starts_relaxed": {"by the learned potential": 34, "by DFT": 2}, "in_ωB97X-D3(BJ)": {"parts": [{"part": "Rh", "count": 1, "Hirshfeld_charge_e": 0.43, "Hirshfeld_spin": 0.56}, {"part": "Cp", "count": 1, "distances_Å": {"Rh–C": [2.175, 2.178, 2.224, 2.225, 2.23]}, "Hirshfeld_charge_e": 0.27, "Hirshfeld_spin": 0.27}, {"part": "C2H4", "count": 1, "distances_Å": {"Rh–C": [2.237, 2.27]}, "Hirshfeld_charge_e": 0.16, "Hirshfeld_spin": 0.08}, {"part": "C2H4", "count": 1, "distances_Å": {"Rh–C": [2.226, 2.243]}, "Hirshfeld_charge_e": 0.14, "Hirshfeld_spin": 0.08}], "angles_degrees": {"C2H4–Rh–C2H4": [96], "C2H4–Rh–Cp": [130, 131]}, "zero_point_energy_eV": 5.304, "atoms_Å": "Rh 0.000 0.000 0.000; C 0.287 -2.145 -0.219; C 1.284 -1.492 -1.035; C 2.099 -0.713 -0.184; C 1.617 -0.880 1.164; C 0.553 -1.831 1.146; H -0.479 -2.833 -0.577; H 1.382 -1.573 -2.118; H 2.933 -0.082 -0.492; H 2.052 -0.425 2.054; H -0.011 -2.182 2.010; C -1.231 0.170 -1.900; C -2.038 0.430 -0.818; H -0.793 0.976 -2.496; H -1.208 -0.826 -2.350; H -2.663 -0.358 -0.384; H -2.286 1.457 -0.536; C 0.502 2.181 -0.141; C 0.026 1.920 1.125; H -0.152 2.593 -0.915; H 1.576 2.263 -0.332; H -1.024 2.098 1.381; H 0.711 1.795 1.968"}}, {"species": "RhCp(C2H4)2⁻", "spin": "doublet", "⟨S²⟩_in_ωB97M-V": 0.76, "starts_relaxed": {"by the learned potential": 30, "by DFT": 2}, "in_ωB97X-D3(BJ)": {"parts": [{"part": "Rh", "count": 1, "Hirshfeld_charge_e": 0.32, "Hirshfeld_spin": 0.66}, {"part": "Cp", "count": 1, "distances_Å": {"Rh–C": [2.353, 2.452, 2.47, 2.644, 2.684]}, "Hirshfeld_charge_e": -0.58, "Hirshfeld_spin": 0.18}, {"part": "C2H4", "count": 2, "distances_Å": {"Rh–C": [2.08, 2.163]}, "Hirshfeld_charge_e": -0.36, "Hirshfeld_spin": 0.08}], "angles_degrees": {"C2H4–Rh–C2H4": [101], "C2H4–Rh–Cp": [129, 130]}, "zero_point_energy_eV": 5.125, "atoms_Å": "Rh 0.000 0.000 0.000; C 0.272 -2.331 -0.172; C 1.445 -1.812 -0.799; C 2.294 -1.296 0.224; C 1.664 -1.504 1.475; C 0.392 -2.105 1.231; H -0.557 -2.835 -0.673; H 1.664 -1.832 -1.868; H 3.256 -0.803 0.065; H 2.031 -1.160 2.444; H -0.333 -2.403 1.992; C -1.381 0.157 -1.657; C -2.022 0.290 -0.392; H -1.213 1.040 -2.286; H -1.461 -0.787 -2.211; H -2.627 -0.539 0.001; H -2.375 1.279 -0.064; C 0.404 2.040 -0.038; C 0.170 1.690 1.324; H -0.358 2.612 -0.587; H 1.429 2.247 -0.377; H -0.777 1.959 1.809; H 1.020 1.580 2.010"}}], "notes_on_the_results": {"doubts": ["The methods disagree on the spin of Rh(C2H4)2⁺: the triplet is lower in ωB97M-V, by up to 0.07 eV. The relaxed Rh(C2H4)2⁺ is taken as the singlet in every method."]}, "run_times": ["ωB97X-D3(BJ) relaxations of a neutral species, with its vibrations, and its single points in four functionals and with spin–orbit coupling, and its ions at that structure, its Hartree–Fock orbitals and its dipole in small fields, in PySCF (23 atoms): 1,231 s on 16 vCPUs (AMD EPYC).", "search over the ions' shapes, conformers and spins, with the learned potential OrbMol-v2, 5 runs (6 to 23 atoms): 25 to 276 s each on 4 vCPUs (AMD EPYC).", "ωB97X-D3(BJ) relaxations of a cation, with its vibrations, and its single points in four functionals and with spin–orbit coupling, in PySCF (23 atoms): 1,619 s on 16 vCPUs (AMD EPYC).", "ωB97X-D3(BJ) relaxations of an anion, with its vibrations, and its single points in four functionals and with spin–orbit coupling, in PySCF (23 atoms): 1,343 s on 16 vCPUs (AMD EPYC).", "ωB97X-D3(BJ) relaxations of a neutral species, with its vibrations, and its single points in four functionals and with spin–orbit coupling, and its ions at that structure, its Hartree–Fock orbitals and its dipole in small fields, in PySCF, 2 runs (13 to 17 atoms): 599 to 1,166 s each on 8 vCPUs (AMD EPYC).", "ωB97X-D3(BJ) relaxations of a cation, with its vibrations, and its single points in four functionals and with spin–orbit coupling, in PySCF, 2 runs (13 to 17 atoms): 370 to 1,470 s each on 8 vCPUs (Intel Xeon).", "ωB97X-D3(BJ) relaxations of an anion, with its vibrations, and its single points in four functionals and with spin–orbit coupling, in PySCF, 2 runs (13 to 17 atoms): 382 to 1,843 s each on 8 vCPUs (AMD EPYC, Intel Xeon).", "ωB97X-D3(BJ) relaxations of a neutral species, with its vibrations, and its single points in four functionals and with spin–orbit coupling, and its ions at that structure, its Hartree–Fock orbitals and its dipole in small fields, in PySCF, 2 runs (6 to 10 atoms): 58 to 519 s each on 4 vCPUs (AMD EPYC).", "ωB97X-D3(BJ) relaxations of a cation, with its vibrations, and its single points in four functionals and with spin–orbit coupling, in PySCF, 2 runs (6 to 10 atoms): 63 to 537 s each on 4 vCPUs (AMD EPYC).", "ωB97X-D3(BJ) relaxations of an anion, with its vibrations, and its single points in four functionals and with spin–orbit coupling, in PySCF (10 atoms): 441 s on 4 vCPUs (AMD EPYC).", "ωB97X-D3(BJ) relaxations of an anion, in PySCF (6 atoms): 246 s on 4 vCPUs (Intel Xeon)."]}